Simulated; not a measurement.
{"material": "amorphous Ge₂₂Te₇₈ oxide", "nominal_atomic_percent": {"Ge": 7.33, "O": 66.67, "Te": 26.0}, "how_its_cells_were_made": "The learned potential PET-MAD-S 1.6 cooled 6 melts of about 100 atoms (starting temperature 2800 to 3100 K) at 61 to 67 K/ps, with its pressure corrected to DFT's, to 45% of their starting temperature, and then to 300 K in a few ps. VASP, in r²SCAN+rVV10 without spin, then relaxed each glass's atoms and volume at 0 K. Springs kept the hot anions from pairing. So fast a quench leaves more disorder than a real glass has, and the composition may really crystallise or unmix.", "cell": "Number 1 of 6. One cell's values scatter about the glass's.", "atoms_in_the_cell": {"Ge": 7, "O": 66, "Te": 26}, "structure": {"method": "A learned potential's quench, last relaxed in r²SCAN+rVV10 by our DFT code.", "cubic_cell_side_angstrom": 11.563, "positions_angstrom": {"Ge": [[4.9, 5.39, 0.12], [10.18, 9.55, 1.28], [3.29, 6.11, 7.68], [5.92, 0.79, 4.57], [8.65, 6.88, 1.83], [9.25, 4.56, 7.88], [5.74, 6.87, 6.66]], "O": [[3.34, 2.41, 10.2], [4.66, 7.19, 8.16], [2.38, 6.6, 9.47], [2.58, 9.63, 7.6], [7.86, 0.29, 8.61], [9.28, 7.48, 9.15], [7.15, 2.47, 10.39], [0.85, 11.54, 6.71], [9.61, 2.38, 1.56], [0.02, 9.65, 2.4], [4.37, 4.8, 10.14], [3.11, 10.75, 5.12], [4.38, 5.74, 6.23], [2.74, 4.44, 8.13], [1.37, 5.2, 2.22], [11.32, 4.33, 0.19], [0.92, 8.85, 9.76], [10.64, 11.42, 8.97], [8.96, 6.51, 11.53], [1.96, 1.88, 5.13], [7.76, 5.24, 8.48], [7.19, 9.03, 10.15], [0.55, 4.27, 5.11], [7.07, 7.77, 7.67], [1.56, 7.26, 0.43], [6.81, 2.35, 7.54], [10.57, 6.42, 1.95], [5.6, 8.25, 5.47], [9.68, 5.38, 4.45], [6.57, 4.96, 0.07], [0.75, 2.96, 9.38], [9.62, 11.2, 1.05], [10.35, 8.86, 11.25], [8.7, 3.77, 6.26], [6.49, 10.88, 5.38], [11.39, 9.25, 7.56], [2.02, 7.03, 6.8], [3.99, 4.45, 1.32], [10.01, 7.93, 5.64], [1.03, 8.9, 5.12], [5.68, 0.45, 2.84], [1.6, 10.64, 0.46], [3.55, 11.25, 10.24], [8.43, 4.98, 2.01], [7.03, 7.45, 1.1], [4.52, 2.71, 3.12], [9.71, 2.84, 8.31], [9.14, 8.58, 2.24], [6.9, 2.8, 1.86], [9.11, 10.34, 6.82], [5.61, 5.41, 3.35], [0.25, 0.88, 2.21], [3.13, 1.07, 1.25], [6.33, 11.51, 10.78], [10.14, 4.86, 9.58], [2.66, 9.01, 2.31], [5.3, 9.66, 0.78], [4.59, 7.1, 0.25], [10.53, 5.6, 7.17], [7.78, 6.88, 3.52], [3.34, 6.63, 2.93], [6.53, 9.45, 3.09], [7.09, 5.96, 5.89], [10.61, 1.86, 4.76], [4.63, 1.4, 5.56], [7.27, 1.91, 4.81]], "Te": [[7.38, 6.97, 9.36], [0.3, 2.58, 5.91], [5.5, 8.1, 1.92], [8.31, 1.93, 6.48], [10.78, 9.64, 5.76], [11.14, 4.59, 2.06], [10.49, 7.02, 10.58], [9.98, 0.87, 2.55], [2.72, 8.69, 5.95], [9.07, 10.37, 8.73], [2.52, 4.14, 10.01], [1.63, 10.75, 2.33], [10.61, 3.08, 10.13], [0.93, 10.59, 8.44], [2.48, 8.14, 10.51], [7.93, 3.73, 0.59], [2.33, 0.8, 11.08], [7.55, 5.14, 4.26], [1.65, 7.3, 2.41], [3.88, 4.68, 3.27], [5.13, 1.81, 1.6], [7.15, 9.15, 4.81], [2.97, 0.64, 6.25], [5.51, 9.85, 10.45], [6.29, 1.36, 9.24], [11.07, 6.11, 5.43]]}}, "density": {"method": "The volume that VASP's r²SCAN+rVV10 gave after the learned potential's quench.", "known_error": "It was 4% from the measured density (root mean square) in 45 oxide glasses and dense films.", "g_per_cm3": 5.24}, "thermal_conductivity": {"method": "Calculated by the harmonic theory of Allen and Feldman, in r²SCAN+rVV10 without spin, by our plane-wave PAW DFT code. That relaxed the cell's atoms again at its volume, to 0.003 eV/Å, and found its force constants by perturbation theory, at 500 eV and Γ. They were interpolated to 4×4×4 wavevectors, with the long-ranged forces of the Born charges. A mode's diffusivity sums its couplings to the others by the heat flux, and we gave that sum's delta function a Gaussian's standard deviation of 0.97 meV, which is four spacings of the lower half of the modes. The modes have Bose–Einstein statistics, and the structure is frozen at every temperature. Anharmonicity, the long free paths of sound waves, any electrons' heat and a film's interfaces are left out.", "known_error": "It usually reads low, and it failed its check on films. For about 55 bulk oxide glasses at room temperature, it gave a median 0.8 of the measured value, and 0.65 to 1.1 for eight in ten. About a quarter of those were measured as diffusivities, which we multiplied by our own heat capacities. For 19 oxide and nitride films the median was 0.8 too, but that range was 0.5 to 1.6, and it predicted the changes between one laboratory's films no better than assuming none. In–Zn and In–Ga–Zn oxides read 0.45 to 0.75, and no oxide of Hf or Zr could be checked. Other temperatures are nearly unchecked, and the cold values can be much lower still, as Si₃N₄'s was at 100 K.", "at_300_k_w_per_m_k": 0.471, "along_x_y_and_z_at_300_k_w_per_m_k": [0.476, 0.529, 0.408], "by_temperature_w_per_m_k": {"100 K": 0.282, "150 K": 0.355, "200 K": 0.406, "250 K": 0.444, "300 K": 0.471, "400 K": 0.506, "500 K": 0.527, "600 K": 0.539}}, "dielectric_response": {"method": "Perturbation theory in r²SCAN+rVV10 by our DFT code, on a shifted 2×2×2 mesh, with the ions' part from the harmonic modes at Γ. One soft mode can dominate that part in a cell.", "known_error": "These weren't themselves checked against measurements. In 356 oxide cells both constants were a median 2% above those of a method in VASP, whose static constant erred by about 25% against measured oxides. That one was 1.6 to 1.8 times too high for five of nine films with much La or Zr, and only 0.4 to 0.6 of the four highest measured constants, those of Nb₂O₅, SrTa₂O₆, LaLuO₃ and a bismuth borate.", "electronic_dielectric_constant": 4.18, "static_dielectric_constant": 16.9, "mean_born_charges_e": {"Ge": 3.86, "O": -2.09, "Te": 4.27}}, "run_times": ["r²SCAN+rVV10 relaxation, perturbation theory with a field and Allen–Feldman sums in our DFT code (99 atoms): 715 s on 16 vCPUs (AMD EPYC)."]}